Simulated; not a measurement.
{"formula": "Pd6BiSb", "space_group": "Pmma", "property": "optical response and colour of a metal", "method": {"name": "r²SCAN", "program": "dft", "known_error": "In our tests on 21 metals, its reflectance near 633 nm missed the measured one by 4 percentage points in the median, but by 19 to 28 in copper, TiN and AuAl₂, and in an earlier test by 38 in VN."}, "notes": ["The spectrum is that of independent particles, without local fields or spin–orbit coupling. The free electrons' damping isn't calculated, but taken as 0.1 eV. The transitions between bands are smeared by 0.1 eV, and their lifetimes, which would smooth peaks and dips, are left out.", "A reflectance is a flat surface's at normal incidence, and the colour is that of its mirror reflection in daylight. They and ε are means over polarisations. The film is free-standing and has that mean ε, and the sunlight is AM1.5G. The sphere is far smaller than the wavelength, and a value for a range is a mean over photon energy.", "The lowest plasmon is taken as the first energy at which ε₁ rises through zero with an ε₂ under 2, or under 5 if that zero is sharp. The strongest peak of energy loss can lie far higher. Over 8 eV ε₁ often grazes zero, so the plasmon can be many eV wide, and another zero could have counted. Its energy hasn't been tested against measurement."], "structure": {"cell": {"a": 9.357, "b": 5.795, "c": 4.94}, "sites": [["Pd", "2a", 0, 0, 0], ["Pd", "2f", 0.25, 0.5, 0.36], ["Pd", "4h", 0, 0.2435, 0.5], ["Pd", "4k", 0.25, 0.2441, 0.8483], ["Bi", "2b", 0, 0.5, 0], ["Sb", "2e", 0.25, 0, 0.3614]], "relaxed_in": "r²SCAN", "starting_structure": "a calculated one, made by putting other elements into a structure from the Materials Project or the Crystallography Open Database and relaxing it with the learned potential PET-OMat"}, "values": {"unscreened_plasma_energy_of_free_electrons_eV": 3.8, "least_unscreened_plasma_energy_over_polarisations_eV": 3.31, "polarisation_of_plasmon_and_onset": "along c", "lowest_plasmon_eV": 19.3, "interband_onset_eV": null, "reflectance_percent": {"450 nm": 51, "550 nm": 57, "633 nm": 59, "650 nm": 60}, "permittivity_at_633_nm": {"ε1": -5.5, "ε2": 19}, "interband_ε2": {"0.5 eV": 102, "0.75 eV": 63, "1 eV": 42, "1.25 eV": 31, "1.5 eV": 24, "2 eV": 18, "3 eV": 11, "5 eV": 7.1}, "plasmonic_quality_−ε1/ε2_at_633_nm": 0.29, "colour_CIELAB": {"L*": 80, "a*": 0, "b*": 5, "C*": 5}, "sunlight_absorbed_by_an_opaque_piece_percent": 37, "daylight_through_a_10_nm_film_percent": 26, "width_of_hyperbolic_range_eV": 0.0, "absorption_of_a_small_sphere_in_water_um2_per_um3": {"400 to 700 nm": 19, "700 to 1350 nm": 4.9}, "mean_interband_ε2_from_800_to_2500_nm": 48}, "ground_state": {"method": "r²SCAN", "program": "dft", "energy_above_hull_meV_per_atom": 27, "magnetic_order": "none"}, "notes_on_the_results": {"notes": ["The free electrons' plasma energy is 3.80 eV (3.7 along a, 3.3 along b and 4.3 along c). The plasmon is given for light polarised along c, where the crystal conducts best. That polarisation's ε₁ first rises through zero at 4.79 eV, but with an ε₂ of 6.9 that is too damped to count as a plasmon. The lowest zero that is sharp, or has little loss, is the plasmon at 19.30 eV.", "For light polarised along c, the ε₂ of the transitions between bands is already over 1 at 0.3 eV, the lowest energy that is looked at, so no onset is given. A clear window, in which it stays under 1 just above the plasmon, is looked for only where the plasmon lies under 5 eV.", "At 633 nm, depending on the polarisation, it reflects 60% along a, 57% along b and 60% along c, a contrast of 3 points.", "The absorption of a small sphere of it in water has no strong, clear peak between 0.5 and 5 eV, but rises to 59 μm² per μm³ by 5 eV. The sphere's plasmon needs ε₁ near −3.5 and a small ε₂.", "From 7.09 eV to 8 eV, the highest that is looked at, ε₁ is negative for one polarisation and positive for another, and that is the widest of several such stretches. But to count as hyperbolic it has to be larger in size than ε₂ in both, and no such range is 0.05 eV wide. Within that stretch it comes nearest at 7.20 eV, where ε is 0.22 + 4.2i along a, −0.23 + 4.5i along b and −0.07 + 4.1i along c."]}, "run_times": {"this_property": ["r²SCAN single point with independent-particle optics (16 atoms, 240 k-points, 120-point k-mesh for the optics, 280 bands, k·p interpolation between the k-points): 93 s on 16 vCPUs (Intel Xeon)."]}}